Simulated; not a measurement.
{"formula": "Sr2ScGaO5", "space_group": "Cmc2_1", "property": "Bader charges", "method": {"name": "r²SCAN, with Bader's analysis of the density", "program": "our DFT code", "known_error": "In our tests on over 100 crystals, our DFT code's and VASP's mean charges of an element differed by 0.01 e in the median, and by about 0.3 e at most, in perchlorates, where our DFT code's match a calculation with all the electrons."}, "notes": ["Sites are numbered by element in the order of the structure's list, and are given only where an element's atoms differ by 0.05 e or more.", "A Bader charge is not an oxidation state: in a salt it's usually smaller, and in an alloy it also counts how the atoms share the space.", "Our own script averages the atoms' charges, and gives any maximum of the density on a bond between two like atoms of a non-metal or metalloid to those atoms.", "The remaining notes are on the crystal's structure and ground state.", "The gap in r²SCAN is typically 20 to 30% too narrow, by our tests."], "caution": "The crystal's structure or ground state is in some doubt; see the notes after the results.", "structure": {"cell": {"a": 3.283, "b": 14.19, "c": 10.525}, "sites": [["Sr", "4a", 0, 0.1068, 0], ["Sr", "4a", 0, 0.1369, 0.364], ["Sc", "4a", 0, 0.2146, 0.6515], ["Ga", "4a", 0, 0.4498, 0.2341], ["O", "4a", 0, 0.0479, 0.6465], ["O", "4a", 0, 0.2863, 0.0243], ["O", "4a", 0, 0.3194, 0.2836], ["O", "4a", 0, 0.3522, 0.6749], ["O", "4a", 0, 0.496, 0.8897]], "relaxed_in": "r²SCAN", "starting_structure": "a calculated one from the Alexandria database"}, "values": {"mean_charges_e": {"Sr": 1.59, "Sc": 2.03, "Ga": 1.85, "O": -1.41}, "charges_of_unlike_sites_e": {"O1": -1.36, "O2": -1.44, "O3": -1.43, "O4": -1.43, "O5": -1.4}, "mean_basin_volumes_Å3": {"Sr": 16.0, "Sc": 8.6, "Ga": 8.6, "O": 14.7}}, "ground_state": {"method": "r²SCAN", "program": "our DFT code", "energy_above_hull_meV_per_atom": 64, "magnetic_order": "none"}, "notes_on_the_results": {"notes": ["The remaining notes are on the crystal's structure and ground state.", "The crystal lies 64 meV per atom above another structure of this formula, one from the Materials Project in space group Ima2."]}, "run_times": {"this_property": ["Our DFT code, r²SCAN single point with Bader charges (18 atoms, 180 k-points): 48 s on 4 vCPUs (AMD EPYC)."]}}